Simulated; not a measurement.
{"formula": "Cu2(PO4)F", "space_group": "C2/c", "property": "a calculation that gave no result", "of": {"calculation": "a search for hops in a learned potential", "settings": {"ion": "F", "by": "vacancy"}}, "method": {"name": "a search for hops in a learned potential, for the crystal as relaxed in r²SCAN", "program": "UPET 0.3.1, and the DFT code"}, "notes": ["The remaining notes are on the crystal's structure and ground state.", "r²SCAN can choose the wrong magnetic order, or give one to a crystal that really has none."], "caution": "The crystal's structure or ground state is in some doubt; see the notes after the results.", "structure": {"cell": {"a": 12.71, "b": 6.179, "c": 10.051, "beta": 119.2}, "sites": [["Cu", "8f", 0.0618, 0.2422, 0.0026], ["Cu", "8f", 0.1524, 0.3832, 0.3489], ["P", "8f", 0.1717, 0.1082, 0.8013], ["O", "8f", 0.0769, 0.0738, 0.6349], ["O", "8f", 0.137, 0.3046, 0.8679], ["O", "8f", 0.1824, 0.0853, 0.402], ["O", "8f", 0.2041, 0.3466, 0.1889], ["F", "8f", 0.0256, 0.3794, 0.4042]], "relaxed_in": "r²SCAN", "starting_structure": "a measured one from the Crystallography Open Database"}, "ground_state": {"method": "r²SCAN", "program": "dft", "energy_above_hull_meV_per_atom": 0, "magnetic_order": "antiferromagnetic"}, "notes_on_the_results": {"notes": ["No barrier is given for F by vacancies in all three directions, since the search in the learned potential failed to reach the saddle of a hop that may decide the barrier. So DFT had no sound path to calculate. The search ran in the learned potential PET-OMat, in a supercell of 128 atoms that repeats every 11.7 Å, with the crystal's lattice held. The vacancy and its saddles were then relaxed again in a cell of 256 atoms (12.4 Å), whose energies are given. The potential has no notion of charge. The vacancy is split, with one F between two empty sites that lie 2.75 Å apart (that F has 2 Cu at 1.94 to 2.01 Å, 1 more Cu at 2.52 Å and 5 O at 2.60 to 2.99 Å). It is as low when spread out, with 2 F atoms off their sites in place of 3, whose sites span 5.24 Å. A plain vacancy isn't stable. Energies are counted from the vacancy's lowest form. The vacancy's lowest hops are one from the split vacancy to the split vacancy, in which 3 atoms move together, by 2.84, 0.92 and 0.92 Å, with its saddle at 0.00 eV; one from the spread-out vacancy to the spread-out vacancy, in which 5 atoms move together, by 2.84, 1.85, 1.85, 0.77 and 0.77 Å, at 0.01 eV; one from the spread-out vacancy to the spread-out vacancy, in which 3 atoms move, but not in step, by 1.46, 0.91 and 0.91 Å, at 0.01 eV; one from the split vacancy to the split vacancy, of 0.97 Å along ⟨1 2 −2⟩, at 0.05 eV; one from the split vacancy to the spread-out vacancy, in which 2 atoms move, but not in step, by 0.97 and 0.77 Å, at 0.05 eV. Of 55 candidate hops, 34 were followed to a saddle. The search dropped 1 of the 55 beforehand, for lying over about 8 eV halfway or for sliding to another resting place. As the potential relaxes them, without DFT, the hops that it followed to a saddle cross the crystal in all three directions at 0.48 eV, which fails a check and may be far off. That figure doesn't count as a value. Halfway along, and roughly relaxed by the potential in the smaller cell, 2 hops whose saddles weren't reached lie at 0.08 eV and 1.63 eV. The search broke down there, so that is no result. One of their bands had its highest image at 1.88 eV when given up, which is no result either. Every barrier, place, length and energy here, but the perfect crystal's, comes from structures that the learned potential relaxed and DFT didn't. Fixed settings of the search for hops, unless a run says otherwise: BFGS relaxes the defect's forms to 0.015 eV/Å or for 150 steps, whichever comes first. Each hop is first relaxed halfway along, in up to 5 of the roomiest ways past the atoms in between. Only hops that may bear on a barrier, and a few more, get a band, by one of those ways. Another way gets one only if its middle lies below that band's top, so a lower way can be missed. A band starts with 5 to 9 images between its ends, and has springs of 1 eV/Å² and the improved tangent. FIRE moves it to 0.3 eV/Å or for 25 steps, and then, with its top image climbing and looser limits for the others, to 0.04 eV/Å or for 80 steps. A band that passes a resting place is split there. A top image that hasn't settled is then moved on its own, by BFGS. A hop is given up if its ends relax to other places, if over 0.12 eV/Å is left on its top image, or if an atom jumps over 2.2 Å between images. In a larger cell BFGS relaxes each form and saddle to 0.01 eV/Å or for 110 steps, with a saddle kept from moving along its unstable mode, or along its band if none is found. It counts as lost there if its fastest atom's distance to one of its 4 nearest neighbours changes by over 0.3 Å. Any band still running 120 minutes into the search is stopped, and so is any relaxation at 180 minutes. Fixed settings of the denser bands in PET-OMat: up to 12 hops that still have no saddle, and may decide the easiest path or the barrier that was asked for, get such bands from two starts, and keep the lower. Those have 7 to 35 images between their ends, whatever number the run has set, and springs of 5 eV/Å². FIRE moves them whole for up to 250 steps, and only then do their top images climb, by BFGS. They are given up 220 minutes into the search, and in this potential the search's other two limits on time are 180 minutes longer than usual. In the supercell the potential has 0.02 eV for the saddle that limits its own easiest path, and on the same structures, with no atom moved, a second potential, MACE-MPA-0, has 0.05 eV.", "The remaining notes are on the crystal's structure and ground state.", "Without a U, the gap in r²SCAN of a compound with moments on an open d shell can be several times too narrow."]}, "run_times": {"this_calculation": ["The learned potential PET-OMat, relaxations and nudged elastic bands for a vacancy's hops, then single points of the smaller cell in MACE-MPA-0 (127 atoms, at least 34 paths, minima and saddles relaxed again with 255 atoms): 4.5 h on 16 vCPUs (Intel Xeon)."]}}